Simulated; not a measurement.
{"fragment": "CH3C(CH)N", "formula": "C3H4N", "face": "W(110)", "about": "Part of a network of reactions for the thermal atomic layer deposition of W on itself. The slab was cut from the crystal at rev-vdW-DF2's lattice (a = 3.172 Å), and is 6.7 Å thick, with its lowest 50% of atoms held. In rev-vdW-DF2's tests of this slab with Cl, CO and an adatom, a finer k-mesh than the energies' moved an energy of adsorption by up to 0.04 eV (2.1%), a wider cell (where the site was the same) by 0.010 eV (0.5%), and more held layers by 0.02 eV (0.8%), where the percentages are of those energies' mean size.", "method": "Plane-wave PAW DFT. rev-vdW-DF2 made the structures and vibrations, from starts that learned potentials proposed, and r²SCAN+rVV10, optB88-vdW and RPBE are single points on those structures. optB88-vdW is close kin to rev-vdW-DF2, so their agreement shows little, and RPBE has no dispersion, so it binds large fragments too weakly. A star marks what is adsorbed. Each fragment is alone in its cell on a clean face, where a film that grows is crowded and rough. Energies are electronic, with no zero-point energy unless they say so. The slab is W64, with its lowest 32 atoms held, in a cell of 1.14 nm² by 25 Å, with a dipole correction. Its k-mesh is 3×3 for structures and 3×3 for energies, which are extrapolated from a Gaussian smearing of 0.2 eV. Each energy had a search for lower electronic states. rev-vdW-DF2's also tested for a magnet, and the other methods have spin only where it found one. Free molecules and solids were relaxed in rev-vdW-DF2 too, in cells and meshes of their own, and each method has one cutoff for them and the slab. Atoms count as bonded within 1.22 times the sum of their covalent radii plus 0.1 Å, and hollows of different stacking aren't told apart. Wavenumbers are with the slab held still, so by the reduced mass the stretch of a bond to one of its atoms is too low, by up to about half where that atom is much the lighter.", "search": "The learned potential PET-MAD relaxed 112 starts, which were made by docking it at random sites. It then tried 64 changes to the lowest. Another learned potential relaxed 144 more starts. DFT relaxed 5 of the proposed structures.", "known_errors": ["Against 9 binding energies of H, O and small molecules on Ru, Rh and Ir, derived from measurements, the mean absolute error was 0.33 eV (29% of the mean size) in rev-vdW-DF2, 0.49 (43%) in r²SCAN+rVV10, 0.33 (29%) in optB88-vdW and 0.29 (25%) in RPBE. In rev-vdW-DF2, all of them were too strong. RPBE's error is mostly that of NH₃ and two alkanes, which it binds too weakly or not at all. In rev-vdW-DF2, 7 differences between them of over 0.2 eV (0.61 on average) were 25% off, and 100% had the right sign. So rev-vdW-DF2 missed our pass mark (0.2 eV and 25%, with differences under 50% off and 85% right in sign). Trends between faces are barely tested. No measured case had a halogen, a precursor or a large ligand, or was on Mo or a compound.", "A random 75 early fragments were searched again, about three times as hard and from another seed. In rev-vdW-DF2 that found a state over 0.1 eV lower (3% of a mean formation energy) in 6 of them, by at most 0.8 eV. The larger ones among them had had about 50 to 65 starts on PET-MAD, where later ones have 112."], "first_starts_that_became_something_else_on_PET-MAD": {"cyclo[C(CH3)CHN]*": 2}, "formation_energy_eV": {"reaction": "3 CH4(g) + NH3(g) → CH3C(CH)N* + 5.5 H2(g)", "rev-vdW-DF2": 0.75, "r²SCAN+rVV10": 0.94, "optB88-vdW": 0.77, "RPBE": 2.15, "range": "1.40 eV, 121% of their mean size (0.19 eV without RPBE)", "signs": "agree"}, "in_rev-vdW-DF2": {"bonded": "C to 2 W; C to 1 W; N to 3 W", "bonds_to_the_slab_Å": {"C1–W(s)": [2.15, 2.34], "C3–W(s)": [2.31], "N8–W(s)": [2.06, 2.08, 2.23]}, "own_bonds_Å": {"C1–H2": 1.1, "C1–C3": 1.42, "C3–C4": 1.5, "C4–H5": 1.1, "C4–H6": 1.1, "C4–H7": 1.1, "C3–N8": 1.4}, "bader_charge_e": -1.43, "bader_charges_e": {"C1": -0.53, "H2": 0.03, "C3": 0.27, "C4": 0.03, "H5": 0.02, "H6": 0.02, "H7": 0.03, "N8": -1.31}, "work_function_eV": {"clean": 5.02, "with_it": 4.56}, "d_band_centre_of_the_bonded_atoms_when_clean_eV": 0.0, "largest_move_of_a_slab_atom_Å": 0.13, "wavenumbers_cm-1": "111 155 175 229 308 363 401 497 558 632 813 880 974 1001 1071 1240 1320 1352 1419 1426 2927 2977 2995 3037", "poses_and_their_eV_above_it_on_the_structures_mesh": [["C to 2 W; C to 1 W; N to 3 W", 0.0], ["C to 2 W; C to 1 W; N to 3 W", 0.3], ["C to 3 W; C to 1 W; N to 3 W", 0.32], ["C to 3 W; C to 1 W; N to 3 W", 0.4]], "structure_Å": "C1 0.00 0.00 1.83; H2 0.11 -0.84 2.52; C3 -1.00 0.94 2.19; C4 -1.87 0.89 3.41; H5 -1.96 -0.14 3.79; H6 -2.87 1.29 3.20; H7 -1.42 1.52 4.20; N8 -1.13 2.02 1.31; W(s) 1.28 0.18 0.11; W(s) -1.53 0.21 0.06; W(s) 0.32 2.80 0.05; W(s) -2.51 2.88 0.05"}, "run_times": ["a search for a fragment's poses with the learned potential PET-MAD (72 atoms): 274 s on 16 vCPUs (AMD EPYC).", "relaxations with a learned potential, and not DFT (72 atoms): 8 s on one shared H100.", "rev-vdW-DF2 relaxation of a slab, 6 runs (64 to 72 atoms): 78 to 463 s each on 16 vCPUs (AMD EPYC, Intel Xeon).", "rev-vdW-DF2 single point on a slab, with a search for lower electronic states, 3 runs (64 to 72 atoms): 122 to 416 s each on 16 vCPUs (AMD EPYC, Intel Xeon).", "r²SCAN+rVV10 single point on a slab, with a search for lower electronic states, 2 runs (64 to 72 atoms): 151 to 513 s each on 16 vCPUs (AMD EPYC, Intel Xeon).", "optB88-vdW single point on a slab, with a search for lower electronic states, 2 runs (64 to 72 atoms): 45 to 77 s each on 16 vCPUs (AMD EPYC, Intel Xeon).", "RPBE single point on a slab, with a search for lower electronic states, 2 runs (64 to 72 atoms): 29 to 125 s each on 16 vCPUs (AMD EPYC, Intel Xeon).", "rev-vdW-DF2 force constants of an adsorbate by finite differences in the DFT code, 2 runs (72 atoms): 769 to 2,161 s each on 16 vCPUs (AMD EPYC, Intel Xeon)."]}